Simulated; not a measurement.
{"formula": "Na4Ce3YS8", "space_group": "R-3m", "property": "a calculation that gave no result", "of": {"calculation": "a calculation of field gradients", "settings": {"element": "Na", "spin_orbit": false}}, "method": {"name": "a calculation of field gradients, for the crystal as relaxed in r²SCAN", "program": "dft"}, "notes": ["The remaining notes are on the crystal's structure and ground state.", "r²SCAN leaves the 4f electron of trivalent Ce at the Fermi level, which can make an insulator a metal. A partly filled 4f shell has several states in r²SCAN, and a calculation can end in one that is up to 0.1 eV per atom above the lowest.", "Beside the open 4f shell of trivalent Ce, Eu or Yb, the gap in r²SCAN usually opens at the 4f levels, and was 4 to 8 times too narrow in our tests on five oxides.", "r²SCAN can choose the wrong magnetic order, or give one to a crystal that really has none."], "caution": "The crystal's structure or ground state is in some doubt; see the notes after the results.", "structure": {"cell": {"a": 8.243, "c": 19.865}, "sites": [["Na", "3a", 0, 0, 0], ["Na", "9e", 0.5, 0, 0], ["Ce", "9d", 0.5, 0, 0.5], ["Y", "3b", 0, 0, 0.5], ["S", "6c", 0, 0, 0.2456], ["S", "18h", 0.1623, 0.8377, 0.5773]], "relaxed_in": "r²SCAN", "starting_structure": "a calculated one from the Alexandria database"}, "ground_state": {"method": "r²SCAN", "program": "dft", "energy_above_hull_meV_per_atom": 5, "magnetic_order": "ferromagnetic", "kind_of_order_is_decided_in_this_method": false}, "notes_on_the_results": {"notes": ["The electrons settled in another state when they were calculated again.", "The remaining notes are on the crystal's structure and ground state.", "The magnetic order is undecided, since the lowest states are too close to rank with confidence.", "The gap depends on the order: in r²SCAN and on the same k-points, another state, with opposed spins and no net moment, has a gap that is 0.06 eV wider."]}, "run_times": {"this_calculation": ["r²SCAN single point with electric field gradients, 2 runs (16 atoms, 128 k-points, spin-polarised): 42 s to 1.9 min each on 16 vCPUs."]}}